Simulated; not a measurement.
{"formula": "Bi", "space_group": "Im-3m", "property": "phonon-limited electrical resistivity", "method": {"name": "An attempt at harmonic phonons and their coupling to the electrons by linear response in r²SCAN, without spin–orbit coupling", "program": "dft", "known_error": "In our tests, several metals that have been made had an imaginary phonon in PBEsol, and of the 48 that didn't, three had one in r²SCAN."}, "notes": ["The second relaxation and the linear response have no dispersion forces."], "caution": "The crystal's structure or ground state is in some doubt; see the notes after the results.", "values": {"resistivity_300K_microohm_cm": null}, "structure": {"cell": {"a": 3.939}, "sites": [["Bi", "2a", 0, 0, 0]], "relaxed_in": "r²SCAN+rVV10", "starting_structure": "a calculated one from the Materials Project"}, "ground_state": {"method": "r²SCAN+rVV10", "program": "dft", "energy_above_hull_meV_per_atom": 187, "magnetic_order": "none"}, "notes_on_the_results": {"notes": ["No value is given. In r²SCAN it has an imaginary harmonic phonon, of 5.4i meV at q = (0.5, 0.5, 0) in the reciprocal axes of the cell that is given. The crystal may distort, or be held by its atoms' own motion, or the functional may be wrong. In that phonon, Bi has 100% of the atoms' mean square displacement. Of the mean square motion between Bi and its nearest neighbours (Bi), 33% is along the bonds and the rest across them. For the linear response, the crystal was first relaxed again in r²SCAN, where its volume is 1.7% larger. Spin–orbit coupling is left out, which may matter with Bi.", "The remaining notes are on the crystal's structure and ground state.", "Another structure of this formula, a measured one (COD 9009658) in space group R-3m, lies 187 meV per atom below the crystal."]}, "run_times": {"this_property": ["r²SCAN single point (1 atom, 7×7×7 k-mesh): 5 s on 4 vCPUs (AMD EPYC 7R32).", "r²SCAN relaxation, 2 runs (1 atom): 7 s (15×15×15 k-mesh, 4 steps) and 7 s (19×19×19 k-mesh, 2 steps) on 4 vCPUs (Intel Xeon).", "r²SCAN DFPT electron–phonon coupling with its ground state, Boltzmann resistivity and Eliashberg equations, stopped early after an imaginary phonon (1 atom, 12×12×12 k-mesh, 4×4×4 q-mesh): 26 s on 16 vCPUs (Intel Xeon).", "Together these used 8.2 vCPU-minutes."]}}